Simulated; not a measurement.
{"formula": "KAu5", "space_group": "P6/mmm", "property": "phonon-limited electrical resistivity", "method": {"name": "Harmonic phonons and their coupling to the electrons by linear response in PBEsol, with spin–orbit coupling, and then the Boltzmann equation, whose result our own script scales to the converged plasma energy", "program": "dft", "known_error": "In our tests on 16 heavy metals it gave 0.6 to 1.3 times the measured resistivities, and typically 0.85 times."}, "notes": ["The mesh of phonons stands for a supercell 11 Å wide. The electrons' smearing of 0.4 eV, with which the phonons were calculated, can hide a weak charge-density wave. For the sums over the Fermi surface, the phonons and their coupling were interpolated onto a much denser mesh.", "The resistivity that is given without an axis is the inverse of the conductivity's mean over directions, the mean free path is a mean too, and the plasma energy a root mean square.", "In our tests on 19 superconductors, which were without spin–orbit coupling, λ in PBEsol missed the value inferred from experiment by a factor of 1.4 on average.", "It's in PBEsol since we don't run r²SCAN's linear response with spin–orbit coupling."], "caution": "Some of these results are doubtful; see the notes after them.", "structure": {"cell": {"a": 5.739, "c": 4.498}, "sites": [["K", "1a", 0, 0, 0], ["Au", "2c", "1/3", "2/3", 0], ["Au", "3g", 0.5, 0, 0.5]], "relaxed_in": "r²SCAN", "starting_structure": "a measured one from the Crystallography Open Database"}, "values": {"resistivity_300K_microohm_cm": 11, "resistivity_by_axis_300K_microohm_cm": {"a": 13, "c": 7.7}, "resistivity_rise_300K_percent_per_K": 0.34, "resistivity_77K_microohm_cm": 2.4, "resistivity_of_8nm_wire_along_best_of_three_axes_300K_microohm_cm": 21, "current_weighted_mean_free_path_300K_nm": 19, "drude_lifetime_300K_fs": 18, "electronic_thermal_conductivity_by_wiedemann_franz_300K_W_per_m_K": 69, "plasma_energy_eV": 5.1, "plasma_energy_by_axis_eV": {"a": 4.7, "c": 5.9}, "root_mean_square_fermi_speed_1e6_m_per_s": 0.93, "states_of_both_spins_at_fermi_level_per_eV_per_atom": 0.24, "electron_phonon_coupling_lambda": 0.24, "transport_electron_phonon_coupling": 0.23, "phonon_energy_below_which_half_of_the_transport_coupling_lies_meV": 7.5, "phonon_energy_below_which_half_of_the_resistivity_at_77K_lies_meV": 7.4}, "ground_state": {"method": "r²SCAN", "program": "dft", "energy_above_hull_meV_per_atom": 0, "magnetic_order": "none"}, "notes_on_the_results": {"notes": ["The values aren't for the structure given, but for the one to which it relaxes again in PBEsol without spin–orbit coupling, where its volume is 2.9% smaller.", "In μΩ cm, the resistivity is 1207 times the transport coupling, λ_tr, over the square of the plasma energy in eV, times 0.99 for how fully 300 K excites the phonons, and times 0.99 for the rest: the current favours the states that scatter least, and the bands change within kT of the Fermi level. The rise with temperature and the value at 77 K are by Ziman's formula, which at 77 K lay 10 to 80% above the full Boltzmann equation in our tests.", "The wire is a square one along c, the best of three directions at right angles, whose walls scatter every electron diffusely. Wires in other directions may differ: in our two tests on cubic metals, they gave up to 7% more in NiAl, and about twice as much in ReO₃.", "The mean free path isn't scaled to the converged plasma energy, and its convergence with the mesh for the Fermi surface wasn't checked. With an eighth of the points on the mesh for the Fermi surface, the resistivity comes out 4% higher, and changes by up to 9% along single directions, and the wire's differs by under 1%. That is usually mostly the coarser mesh's own error, and no error bar. The full mesh's density of states is within 3% of the converged one. The phonons' own mesh wasn't refined. At q = (0, 0, 0.5) and q = (0.5, 0, 0.5) in the reciprocal axes of the cell that is given, where a distortion would double the primitive cell, the phonons are merely interpolated, so an instability there could be missed."]}, "run_times": {"this_property": ["PBEsol single point, 2 runs (6 atoms): 4 s (80 k-points) and 8 s (891 k-points) on 4 vCPUs (AMD EPYC).", "PBEsol relaxation (6 atoms, 441 k-points, 5 steps): 9 s on 4 vCPUs (AMD EPYC).", "PBEsol+SOC DFPT electron–phonon coupling with its ground state, Boltzmann resistivity and Eliashberg equations (6 atoms, 324 k-points, 12-point q-mesh, 6,144-point fine k- and q-mesh): 15 min on 60 vCPUs (Intel Xeon).", "Together these used 15 vCPU-hours."]}}